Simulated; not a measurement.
{"material": "amorphous Zr₀.₈Al₀.₂O₁.₉ on GaN", "family": "amorphous insulators on GaN and silicon carbide", "design": {"channel": "GaN", "host": "Zr", "guest": "Al", "share": 0.2, "nitrogen": 0}, "what": "one cell of amorphous Zr₀.₈Al₀.₂O₁.₉", "formula": "Al8Zr32O76", "method": "Quenched from the melt with the learned potential PET-MAD, which also gave the vibrations, and relaxed with its cell in r²SCAN (our DFT code). The gap with vibrations is from one snapshot, so its difference from the gap at rest is noisy. A gap is at Γ. It passes over one filled level for every 20 anions, and up to as many empty ones that are spread over fewer than ten atoms. The optical permittivity is from r²SCAN in VASP.", "check_against_measurements": {"summary": "Barriers for holes were compared with 18 photoemission values from three groups, mostly of simple oxides on GaN. A change of insulator within one group's values was 0.63 eV off, against 1.03 eV for predicting no change, but among the metal oxides alone it was hardly better than predicting no change. Barriers for electrons failed the same check (1.6 eV off, no better than no change), and oxynitrides, the interface's own dipole and the other properties are unchecked.", "properties": {"barrier for holes": {"bar": "missed, with an error in a change of 0.63 eV, where 0.5 was allowed and predicting no change gives 1.03", "least_change_taken_as_resolved": "0.65 eV"}}, "failed": {"barrier for electrons": "an error in a change of 1.63 eV, against a bar of 0.50 and 1.60 for predicting no change"}}, "known_limit": "Against 12 measured cases on GaN and SiC, ten of this method's conduction edges were within about 0.8 eV, as often high as low. MgO's was about 3 eV too low, and that of an oxide of Al and Ti 1.5 eV too high. So a change in the barrier for electrons between insulators was no better than predicting none.", "caveats": ["By our own rule, a cell is partly crystallised if its cations' strongest Bragg peak is over half a perfect crystal's. Glassy ones have 0.15 to 0.4 of it, and some lie between.", "The hybrid's gaps of these glasses can miss those of real films by about 2 eV either way. Silica's is 9.9 eV against a measured 8.9 (Afanas'ev and Stesmans, 2000), and MgO's barriers on GaN are 2.3 eV for holes and 0.1 for electrons, against a measured 1.2 and 2.8 (Supardan and colleagues, 2019)."], "quench_ps": 14.1, "partly_crystallised": false, "density_g_cm3": 4.94, "optical_permittivity_zz": 4.144, "gap_ev": {"r2scan": 4.322, "hse06": 5.43, "dielectric_dependent_pbe0": 6.115, "dielectric_dependent_pbe0_with_vibrations": 5.724}, "cations": {"Al": {"anions_around": 4.75, "median_bond_angstrom": 1.823}, "Zr": {"anions_around": 6.5, "median_bond_angstrom": 2.137}}, "largest_force_left_ev_angstrom": 0.034, "structure_from_learned_potential": {"lattice_angstrom": [[11.36, 0.0, 0.0], [0.0, 11.36, 0.0], [0.0, 0.0, 11.36]], "sites_fractional": [["O", 0.8263, 0.6637, 0.039], ["Zr", 0.6061, 0.4501, 0.3166], ["O", 0.0537, 0.1275, 0.8937], ["Zr", 0.9043, 0.979, 0.5272], ["Zr", 0.3412, 0.5619, 0.2964], ["O", 0.0282, 0.73, 0.5673], ["O", 0.6212, 0.6043, 0.0975], ["Zr", 0.4394, 0.362, 0.0999], ["Al", 0.209, 0.2044, 0.2496], ["O", 0.305, 0.4951, 0.4816], ["O", 0.6301, 0.1636, 0.5885], ["O", 0.489, 0.7189, 0.5892], ["O", 0.4273, 0.006, 0.2682], ["O", 0.1891, 0.3454, 0.3206], ["Zr", 0.2084, 0.217, 0.933], ["O", 0.087, 0.024, 0.5673], ["O", 0.7604, 0.5371, 0.2812], ["Zr", 0.012, 0.9118, 0.1996], ["O", 0.1238, 0.6196, 0.8277], ["O", 0.879, 0.2791, 0.0174], ["O", 0.3423, 0.3488, 0.9305], ["Zr", 0.3344, 0.8464, 0.2664], ["O", 0.8118, 0.9155, 0.9441], ["Zr", 0.1324, 0.6221, 0.4668], ["O", 0.1509, 0.9091, 0.8182], ["O", 0.2988, 0.71, 0.4007], ["Zr", 0.1183, 0.4488, 0.1637], ["Al", 0.9566, 0.355, 0.9001], ["O", 0.2361, 0.1771, 0.7627], ["Zr", 0.3179, 0.9041, 0.8982], ["O", 0.1103, 0.3805, 0.9243], ["Al", 0.7017, 0.5014, 0.6574], ["Zr", 0.7361, 0.1923, 0.417], ["O", 0.9122, 0.0355, 0.7308], ["O", 0.5148, 0.5934, 0.3764], ["Zr", 0.6159, 0.9463, 0.3145], ["O", 0.0813, 0.1095, 0.2808], ["O", 0.0317, 0.8299, 0.0272], ["O", 0.7147, 0.7598, 0.3842], ["O", 0.7656, 0.0096, 0.399], ["Zr", 0.4337, 0.0688, 0.0887], ["O", 0.2535, 0.7033, 0.6205], ["Zr", 0.6899, 0.2246, 0.0543], ["O", 0.3892, 0.6905, 0.1887], ["Zr", 0.8455, 0.6851, 0.5176], ["O", 0.4533, 0.5287, 0.9711], ["Zr", 0.9822, 0.6699, 0.9559], ["Zr", 0.2573, 0.5353, 0.9304], ["O", 0.0072, 0.9314, 0.3866], ["O", 0.5303, 0.4498, 0.638], ["O", 0.3722, 0.9119, 0.7216], ["O", 0.8626, 0.3577, 0.4339], ["Zr", 0.7189, 0.5396, 0.9528], ["Zr", 0.0719, 0.1383, 0.7065], ["O", 0.8638, 0.5382, 0.6349], ["O", 0.6265, 0.3418, 0.4479], ["O", 0.9585, 0.3963, 0.2176], ["O", 0.7916, 0.2013, 0.2357], ["O", 0.9563, 0.7798, 0.8152], ["Zr", 0.7451, 0.7073, 0.2013], ["O", 0.4073, 0.2621, 0.5082], ["O", 0.889, 0.4965, 0.9044], ["O", 0.2557, 0.9199, 0.4266], ["O", 0.8593, 0.1587, 0.5507], ["O", 0.7248, 0.1494, 0.8941], ["O", 0.6158, 0.3547, 0.1653], ["O", 0.6439, 0.5536, 0.7959], ["O", 0.4346, 0.0252, 0.5416], ["O", 0.9538, 0.5958, 0.3998], ["Zr", 0.4873, 0.0681, 0.7112], ["Zr", 0.1077, 0.7592, 0.7265], ["Zr", 0.3914, 0.5758, 0.6129], ["O", 0.502, 0.8413, 0.4081], ["O", 0.4958, 0.2505, 0.7398], ["O", 0.893, 0.7921, 0.2248], ["O", 0.5732, 0.1263, 0.3607], ["O", 0.6243, 0.0502, 0.0936], ["O", 0.1827, 0.8807, 0.2044], ["Al", 0.5439, 0.2989, 0.5826], ["Zr", 0.2309, 0.3242, 0.4877], ["Zr", 0.3668, 0.8532, 0.5474], ["Zr", 0.4985, 0.4085, 0.8272], ["O", 0.6461, 0.3771, 0.9411], ["O", 0.4351, 0.4115, 0.2759], ["O", 0.6828, 0.6059, 0.5408], ["O", 0.4009, 0.8845, 0.0712], ["O", 0.4664, 0.0214, 0.8924], ["O", 0.3457, 0.508, 0.7662], ["O", 0.2708, 0.0588, 0.9967], ["O", 0.2917, 0.4754, 0.1186], ["O", 0.5826, 0.7974, 0.9214], ["O", 0.8232, 0.8422, 0.5859], ["O", 0.1285, 0.2617, 0.1184], ["Zr", 0.937, 0.3777, 0.5946], ["Al", 0.585, 0.7062, 0.4598], ["Al", 0.1399, 0.0249, 0.4153], ["Zr", 0.9542, 0.2039, 0.1618], ["O", 0.5082, 0.2194, 0.0169], ["O", 0.3457, 0.2123, 0.1691], ["O", 0.9518, 0.0413, 0.0895], ["O", 0.9444, 0.2826, 0.7564], ["O", 0.324, 0.7189, 0.9266], ["O", 0.2614, 0.1455, 0.3953], ["O", 0.0895, 0.2578, 0.5714], ["Zr", 0.6513, 0.9605, 0.9237], ["Al", 0.4218, 0.1225, 0.417], ["O", 0.1073, 0.5828, 0.0485], ["O", 0.0943, 0.4695, 0.5458], ["Al", 0.8906, 0.471, 0.3319], ["Zr", 0.7646, 0.165, 0.72], ["Zr", 0.4834, 0.711, 0.0328], ["Zr", 0.9737, 0.9575, 0.9112], ["O", 0.7434, 0.3475, 0.6693], ["O", 0.1572, 0.5691, 0.2936], ["O", 0.6186, 0.8301, 0.18], ["O", 0.6472, 0.0061, 0.7433]]}, "structure_after_r2scan": {"lattice_angstrom": [[11.4, -0.053, 0.074], [-0.053, 11.365, -0.023], [0.074, -0.023, 11.29]], "sites_fractional": [["O", 0.8304, 0.6584, 0.0411], ["Zr", 0.6056, 0.4521, 0.3201], ["O", 0.0553, 0.1273, 0.8944], ["Zr", 0.9019, 0.9795, 0.5281], ["Zr", 0.3406, 0.5598, 0.2949], ["O", 0.0278, 0.7287, 0.5655], ["O", 0.6226, 0.6022, 0.0949], ["Zr", 0.4456, 0.3637, 0.0967], ["Al", 0.2083, 0.2035, 0.2492], ["O", 0.3032, 0.4937, 0.481], ["O", 0.6285, 0.1652, 0.5905], ["O", 0.4887, 0.7215, 0.5884], ["O", 0.4233, 0.0087, 0.2706], ["O", 0.188, 0.3438, 0.3202], ["Zr", 0.2107, 0.2185, 0.9323], ["O", 0.0838, 0.0241, 0.5677], ["O", 0.7606, 0.5361, 0.2809], ["Zr", 0.0122, 0.9138, 0.1992], ["O", 0.1264, 0.6231, 0.8275], ["O", 0.8792, 0.2782, 0.0186], ["O", 0.3488, 0.3463, 0.9301], ["Zr", 0.3335, 0.8446, 0.2663], ["O", 0.8103, 0.9166, 0.946], ["Zr", 0.1312, 0.6204, 0.4648], ["O", 0.1536, 0.9093, 0.8172], ["O", 0.2969, 0.7085, 0.3993], ["Zr", 0.1203, 0.4463, 0.1599], ["Al", 0.9591, 0.3535, 0.9014], ["O", 0.2352, 0.1802, 0.7601], ["Zr", 0.3189, 0.9039, 0.899], ["O", 0.1116, 0.3788, 0.9278], ["Al", 0.7027, 0.5014, 0.6548], ["Zr", 0.735, 0.1923, 0.4186], ["O", 0.9107, 0.0364, 0.7319], ["O", 0.5117, 0.594, 0.3794], ["Zr", 0.6167, 0.9509, 0.3057], ["O", 0.0816, 0.1059, 0.2798], ["O", 0.0323, 0.8304, 0.0275], ["O", 0.7151, 0.7582, 0.3825], ["O", 0.763, 0.01, 0.3992], ["Zr", 0.4306, 0.0695, 0.0909], ["O", 0.2551, 0.7042, 0.6212], ["Zr", 0.6907, 0.2226, 0.0618], ["O", 0.389, 0.6893, 0.188], ["Zr", 0.8446, 0.6853, 0.5137], ["O", 0.4524, 0.5334, 0.9701], ["Zr", 0.9859, 0.6691, 0.9563], ["Zr", 0.2617, 0.5433, 0.9311], ["O", 0.0058, 0.9294, 0.3877], ["O", 0.5306, 0.4507, 0.6364], ["O", 0.3763, 0.9124, 0.7232], ["O", 0.8622, 0.3571, 0.432], ["Zr", 0.7231, 0.5346, 0.9528], ["Zr", 0.0711, 0.139, 0.7073], ["O", 0.8623, 0.5381, 0.6298], ["O", 0.6269, 0.3421, 0.4495], ["O", 0.9595, 0.3963, 0.215], ["O", 0.7923, 0.1987, 0.2362], ["O", 0.957, 0.7802, 0.8165], ["Zr", 0.7437, 0.7064, 0.2002], ["O", 0.4062, 0.2621, 0.5061], ["O", 0.8925, 0.4937, 0.9033], ["O", 0.2547, 0.9183, 0.4298], ["O", 0.8575, 0.1605, 0.5519], ["O", 0.7224, 0.1508, 0.8983], ["O", 0.6206, 0.3548, 0.1695], ["O", 0.6477, 0.5513, 0.7966], ["O", 0.4326, 0.028, 0.5425], ["O", 0.9543, 0.5968, 0.3949], ["Zr", 0.4891, 0.0699, 0.7116], ["Zr", 0.107, 0.7606, 0.7236], ["Zr", 0.3912, 0.5773, 0.6094], ["O", 0.5037, 0.8444, 0.4055], ["O", 0.4936, 0.252, 0.74], ["O", 0.8833, 0.8041, 0.2206], ["O", 0.573, 0.1264, 0.3609], ["O", 0.6243, 0.0457, 0.1043], ["O", 0.1815, 0.8752, 0.2077], ["Al", 0.5405, 0.2986, 0.582], ["Zr", 0.2295, 0.323, 0.4874], ["Zr", 0.3687, 0.8553, 0.548], ["Zr", 0.4983, 0.413, 0.8247], ["O", 0.636, 0.3778, 0.9461], ["O", 0.4373, 0.412, 0.2735], ["O", 0.6814, 0.6067, 0.5394], ["O", 0.3999, 0.8848, 0.0729], ["O", 0.4684, 0.0232, 0.8951], ["O", 0.3468, 0.5105, 0.765], ["O", 0.2711, 0.0592, 0.996], ["O", 0.2937, 0.4728, 0.1175], ["O", 0.5807, 0.8, 0.917], ["O", 0.8232, 0.8406, 0.5862], ["O", 0.129, 0.2589, 0.1181], ["Zr", 0.9347, 0.3753, 0.594], ["Al", 0.5848, 0.709, 0.4587], ["Al", 0.1396, 0.0218, 0.4159], ["Zr", 0.9552, 0.2031, 0.1616], ["O", 0.5127, 0.2146, 0.0246], ["O", 0.3445, 0.2137, 0.1686], ["O", 0.9528, 0.0414, 0.0886], ["O", 0.9437, 0.2816, 0.758], ["O", 0.3253, 0.7198, 0.9297], ["O", 0.2592, 0.1443, 0.3952], ["O", 0.0867, 0.2574, 0.5707], ["Zr", 0.6513, 0.9613, 0.925], ["Al", 0.4199, 0.1211, 0.4146], ["O", 0.1104, 0.5843, 0.0494], ["O", 0.0915, 0.4685, 0.5445], ["Al", 0.8901, 0.4709, 0.3296], ["Zr", 0.7636, 0.1661, 0.7229], ["Zr", 0.4881, 0.7126, 0.0346], ["Zr", 0.9731, 0.9565, 0.9106], ["O", 0.7449, 0.3481, 0.6718], ["O", 0.1582, 0.5649, 0.292], ["O", 0.6133, 0.8231, 0.1764], ["O", 0.6489, 0.0084, 0.7441]]}, "run_times": ["r²SCAN and HSE06 on the channel's crystal in our DFT code (4 atoms): 11 s on 16 vCPUs (Intel Xeon).", "melt, quench and vibrations of the glass with PET-MAD, 6 runs (116 atoms): 927 to 3,151 s each on 4 vCPUs (AMD EPYC, Intel Xeon).", "r²SCAN relaxation of the glass in our DFT code, 6 runs (116 atoms): 116 to 660 s each on 16 vCPUs (AMD EPYC, Intel Xeon).", "levels of the glass in our DFT code, once with HSE06 and twice with dielectric-dependent PBE0, 6 runs (116 atoms): 345 to 671 s each on 16 vCPUs (AMD EPYC, Intel Xeon).", "melt and quench of the insulator on the channel with PET-MAD, 10 runs (293 atoms): 1,340 to 3,391 s each on 16 vCPUs (AMD EPYC, Intel Xeon).", "r²SCAN relaxation of the stack in our DFT code, 10 runs (383 atoms): 387 to 665 s each on 16 vCPUs (AMD EPYC, Intel Xeon)."]}